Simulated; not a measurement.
{"formula": "Ba2InCrTe5", "space_group": "Cmc2_1", "property": "spontaneous polarisation and its reversal", "method": {"name": "r²SCAN+rVV10, with a search for a non-polar structure from which the Berry phase could be followed, at 0 K", "program": "The DFT code, with our own scripts for that search", "known_error": "The error of these figures isn't known, since our tests against measurement counted no such run."}, "notes": ["The search went on to far references, which take a large shear, or a shift of over 1.2 Å for some atom or 0.56 Å as a root mean square.", "References were sought only in the cell of the crystal's magnetic order. An antipolar order that needs a larger cell wasn't tried, and could lie far lower, even below the crystal.", "The values leave out spin–orbit coupling.", "The remaining notes are on the crystal's structure and ground state.", "Without a U, the gap in r²SCAN+rVV10 of a compound with moments on an open d shell can be several times too narrow.", "With spin–orbit coupling a gap in r²SCAN+rVV10 is usually too narrow, so it needn't be nearer the real one than the gap without.", "r²SCAN+rVV10 can choose the wrong magnetic order, or give one to a crystal that really has none."], "caution": "The crystal's structure or ground state is in some doubt; see the notes after the results.", "values": {"spontaneous_polarisation_μC_per_cm2": null, "switching_barrier_upper_bound_meV_per_atom": null, "polar_well_depth_upper_bound_meV_per_atom": null, "ideal_switching_field_upper_bound_MV_per_cm": null}, "structure": {"cell": {"a": 4.43, "b": 20.129, "c": 13.869}, "sites": [["Ba", "4a", 0, 0.1203, 0], ["Ba", "4a", 0, 0.1341, 0.3749], ["In", "4a", 0, 0.4397, 0.2501], ["Cr", "4a", 0, 0.2082, 0.6642], ["Te", "4a", 0, 0.0633, 0.6285], ["Te", "4a", 0, 0.2875, 0.0364], ["Te", "4a", 0, 0.3028, 0.301], ["Te", "4a", 0, 0.3459, 0.6835], ["Te", "4a", 0, 0.4956, 0.9212]], "relaxed_in": "r²SCAN+rVV10", "starting_structure": "a calculated one from the Alexandria database"}, "ground_state": {"method": "r²SCAN+rVV10", "program": "dft", "energy_above_hull_meV_per_atom": 62, "magnetic_order": "antiferromagnetic"}, "notes_on_the_results": {"notes": ["No polarisation or barrier is given. The reference is a non-polar structure halfway to the reversed crystal, but it came out with no gap, or one under 0.15 eV, which in a magnet may be a failing of the calculation. Each atom is taken straight to a nearby place of its kind in the reversed copy, so routes on which a group turns far, and most on which layers slide, aren't tried.", "Relaxed with its symmetry held, the reference has space group Cmcm, and came out 33.7 meV per atom above the crystal.", "With its own axes and origin, it has a = 4.479 Å, b = 21.134 Å and c = 12.539 Å, with Ba at 8f (0, 0.3776, 0.0315), In at 4c (0, 0.003, 0.25), Cr at 4c (0, 0.7206, 0.25), Te at 4a (0, 0, 0), Te at 4c (0, 0.5862, 0.25), Te at 4c (0, 0.8673, 0.25) and Te at 8f (0, 0.2193, 0.1144).", "This reference did relax, but we give no depth for the polar well where a calculation on its route failed or is in doubt.", "A far one, in space group C2/c, lies 219 meV per atom above the crystal. It gives no polarisation, since it came out with no gap, or one under 0.15 eV, which in a magnet may be a failing of the calculation.", "The remaining notes are on the crystal's structure and ground state.", "The ground state's band edges weren't searched for again with spin–orbit coupling, so its gap with that may be too wide."]}, "run_times": {"this_property": ["r²SCAN+rVV10 relaxation, 5 runs (36 atoms, spin-polarised): from 71 s (42 k-points, 5 steps) to 5.1 min (80 k-points, 6 steps) on 16 vCPUs (AMD EPYC), summing to 14 min.", "r²SCAN+rVV10 single point (36 atoms, 84 k-points, spin-polarised): 68 s on 16 vCPUs (AMD EPYC).", "Together these used 4.0 vCPU-hours."]}}